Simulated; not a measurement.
{"formula": "LaPdCuSn2", "space_group": "P2_1/m", "property": "Bader charges", "method": {"name": "r²SCAN, with Bader's analysis of the density", "program": "our DFT code", "known_error": "In our tests on over 100 crystals, our DFT code's and VASP's mean charges of an element differed by 0.01 e in the median, and by about 0.3 e at most, in perchlorates, where our DFT code's match a calculation with all the electrons."}, "notes": ["Sites are numbered by element in the order of the structure's list, and are given only where an element's atoms differ by 0.05 e or more.", "A Bader charge is not an oxidation state: in a salt it's usually smaller, and in an alloy it also counts how the atoms share the space.", "Our own script averages the atoms' charges, and gives any maximum of the density on a bond between two like atoms of a non-metal or metalloid to those atoms.", "Electrons between the atoms, as in an electride, count as an atom's unless the density has a maximum there.", "The values leave out spin–orbit coupling."], "structure": {"cell": {"a": 4.536, "b": 4.499, "c": 10.845, "beta": 91.06}, "sites": [["La", "2e", 0.2379, 0.25, 0.2375], ["Pd", "2e", 0.2529, 0.25, 0.6347], ["Cu", "2e", 0.7957, 0.25, 0.9999], ["Sn", "2e", 0.2842, 0.25, 0.8785], ["Sn", "2e", 0.7485, 0.25, 0.5006]], "relaxed_in": "r²SCAN", "starting_structure": "a calculated one from the Open Quantum Materials Database"}, "values": {"mean_charges_e": {"La": 1.57, "Pd": -1.04, "Cu": -0.39, "Sn": -0.07}, "charges_of_unlike_sites_e": {"Sn1": -0.32, "Sn2": 0.18}, "mean_basin_volumes_Å3": {"La": 23.5, "Pd": 23.0, "Cu": 16.9, "Sn": 23.6}}, "ground_state": {"method": "r²SCAN", "program": "our DFT code", "energy_above_hull_meV_per_atom": 0, "magnetic_order": "none"}, "run_times": {"this_property": ["Our DFT code, r²SCAN single point with Bader charges (10 atoms, 384 k-points): 18 s on 16 vCPUs (AMD EPYC)."]}}